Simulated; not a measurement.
{"formula": "LaAl5", "space_group": "P6/mmm", "property": "plasma frequency and Fermi velocity", "method": {"name": "r²SCAN", "program": "The DFT code and BoltzTraP2 26.3.1", "known_error": "In our tests on 28 metals, its plasma frequencies missed the measured ones by 13% in the median and were mostly too high, most of all in the magnets Fe and FeSn, at 1.7 and 2.6 times the measured."}, "notes": ["BoltzTraP2 interpolated the bands from 330 irreducible k-points. The sums over the Fermi surface are at 300 K, without spin–orbit coupling. The plasma frequency is Drude's, unscreened. All electrons are taken to have one mean free path λ, which isn't calculated. Correlations that make electrons heavier are left out."], "values": {"plasma_frequency_eV": 5.88, "rms_fermi_velocity_1e5_m_per_s": 7.34, "resistivity_times_mean_free_path_1e-16_ohm_m2": 11.3, "lowest_plasma_frequency_eV": 5.67, "highest_plasma_frequency_eV": 6.28, "resistivity_times_mean_free_path_along_best_axis_1e-16_ohm_m2": 9.94, "resistivity_times_mean_free_path_along_worst_axis_1e-16_ohm_m2": 12.1}, "structure": {"cell": {"a": 5.653, "c": 4.332}, "sites": [["La", "1a", 0, 0, 0], ["Al", "2c", "1/3", "2/3", 0], ["Al", "3g", 0.5, 0, 0.5]], "relaxed_in": "r²SCAN", "starting_structure": "a calculated one from the Alexandria database"}, "ground_state": {"method": "r²SCAN", "program": "dft", "energy_above_hull_meV_per_atom": 36, "magnetic_order": "none"}, "notes_on_the_results": {"notes": ["The plasma frequency is 5.67 eV in the ab plane and 6.28 along c, with a root mean square of 5.88. On their own k-mesh, these sums have 0.49 states per eV and atom at the Fermi level.", "The resistivity times λ is 12.1 × 10⁻¹⁶ Ω m² in the ab plane and 9.94 along c, with a harmonic mean of 11.3."]}, "run_times": {"this_property": ["r²SCAN single point with band energies, 2 runs (6 atoms, 441 k-points): 7 s (bands at 60 k-points) and 8 s (bands at 152 k-points) on 4 vCPUs (AMD EPYC).", "r²SCAN single point with band energies, 3 runs (6 atoms, 441 k-points): from 6 s to 7 s (both of those: bands at 320 k-points) on 16 vCPUs (AMD EPYC), summing to 20 s.", "BoltzTraP2, band interpolation and Boltzmann transport, 3 runs (6 atoms, 4 bands): from 10 s (60 irreducible k-points) to 11 s (330 irreducible k-points) on 4 vCPUs (AMD EPYC), summing to 32 s.", "Together these used 8.5 vCPU-minutes."]}}